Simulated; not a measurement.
{"formula": "YbCo4P12", "space_group": "Im-3", "property": "orbital make-up of the electronic states", "method": {"name": "r²SCAN, with Löwdin's projections of the states", "program": "our DFT code", "known_error": "In our tests on 61 crystals, our DFT code and VASP agreed within 0.05 eV on a centre and 1 point on a share nine times in ten, but another choice of orbitals often changes a share by 10 to 60% of itself, and typically moves a centre by 0.1 eV, or by 0.3 for an early metal's d and 0.7 for a metal's p."}, "notes": ["Our DFT code projects the states on free atoms' orbitals, made orthogonal by Löwdin's method, and our own script averages over energy, so counts and shares are approximate.", "A shell's centre is the mean energy of the middle 80% of its filled states, over all its element's atoms, and its marks are the means around their 10% and 90% points. Its count includes its share of the bonds, so a formally empty shell has one too.", "Energies are from the Fermi level, and states are counted down to −12 eV, or −17 for Yb 5d and P 3p. A shell may have gaps between its marks, so its centre is a mean and needn't be a level. Weight in a distant band can pull a mark far out, and the centre too.", "Densities of states are of both spins, and are converged to about 5%, except beside narrow peaks and in dips. Those at the Fermi level are averaged over about 0.1 eV, so beside a steep edge they take in its tail.", "The rest of the states lies in shells that aren't named, such as most elements' outer s, or in no orbital, as between the atoms. Most metals' empty p shells aren't projected on, so their neighbours' counts and shares take in part of that weight.", "The d shell of Yb is wide enough to take in part of the neighbours' states, so its weight in the filled states and at the Fermi level can be too high.", "These states are calculated without spin–orbit coupling, which would split Yb 4f.", "The remaining notes are on the crystal's structure and ground state.", "r²SCAN binds trivalent Yb too weakly, by about 0.6 eV for each Yb atom beyond its usual error, and divalent YbCl₂ by 0.4, in our tests against measurement. It also puts Yb's filled 4f levels too high, which narrows the gap of a compound of divalent Yb or closes it. r²SCAN puts the magnetic metals Cr, Fe and Co too low in energy beside many of their compounds, so one that has been made can seem unstable, most of all where that element is among its competing phases."], "caution": "The crystal's structure or ground state is in some doubt; see the notes after the results.", "values": {"filled_shells": {"Yb 5d": {"electrons_per_atom": 2.2, "centre_eV": null, "lower_mark_eV": null, "upper_mark_eV": -2.3}, "Yb 4f": {"electrons_per_atom": 13.8, "centre_eV": -0.84, "lower_mark_eV": -0.9, "upper_mark_eV": -0.8}, "Co 3d": {"electrons_per_atom": 7.9, "centre_eV": -3.22, "lower_mark_eV": -5.5, "upper_mark_eV": -2.1}, "P 3p": {"electrons_per_atom": 3.4, "centre_eV": -5.43, "lower_mark_eV": -10.7, "upper_mark_eV": -2.5}}, "states_at_the_fermi_level_per_eV_per_atom": 0.47, "mean_states_per_eV_per_atom_in_ranges_from_the_fermi_level": {"−1.5 to 0 eV": 0.63, "−0.3 to 0 eV": 0.32, "0 to 0.3 eV": 0.53, "0 to 1.5 eV": 0.55}, "shares_at_the_fermi_level_percent": {"Co 3d": 42, "P 3p": 32, "Yb 5d": 4, "Yb 4f": 3, "the rest": 20}, "states_at_the_fermi_level_per_eV_per_atom_of_its_element": {"Yb 5d": 0.31, "Yb 4f": 0.22, "Co 3d": 0.84, "P 3p": 0.22}}, "structure": {"cell": {"a": 7.757}, "sites": [["Yb", "2a", 0, 0, 0], ["Co", "8c", 0.25, 0.25, 0.25], ["P", "24g", 0, 0.1474, 0.3526]], "relaxed_in": "r²SCAN", "starting_structure": "a calculated one from the Materials Project"}, "ground_state": {"method": "r²SCAN", "program": "our DFT code", "energy_above_hull_meV_per_atom": 69, "magnetic_order": "ferromagnetic", "kind_of_order_is_decided_in_this_method": false}, "notes_on_the_results": {"notes": ["Part of Yb 5d lies far down, among the s bands, which pull its lower mark down to −14.7 eV, and can pull its centre too, which comes out at −7.46 eV, so neither is given as a value.", "Within 1.5 eV of the Fermi level the density of states, per eV and atom and averaged over about 0.1 eV, is highest (4.05) at −0.85 eV. It stays above half of that from −0.93 to −0.73 eV. Within 1.5 eV of the Fermi level it is lowest (0.016) at −1.15 eV.", "The remaining notes are on the crystal's structure and ground state.", "The magnetic order is undecided, since the lowest states are too close to rank with confidence. DFT often gives a metal weak moments that the real one lacks, so this one's may not be real."]}, "run_times": {"this_property": ["Our DFT code, r²SCAN single point with density of states, 2 runs (17 atoms, 12×12×12 k-mesh for the density of states, spin-polarised): 76 s (7×7×7 k-mesh) and 97 s (10×10×10 k-mesh) on 16 vCPUs (AMD EPYC)."]}}